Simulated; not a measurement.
{"formula": "FePdTeO6", "space_group": "C2", "property": "effective masses", "method": {"name": "r²SCAN+U without spin–orbit coupling or phonons, as the bare bands' conductivity masses, averaged over each edge's carriers at 300 K", "program": "The DFT code and BoltzTraP2 26.3.1"}, "notes": ["A carrier's mass is the harmonic mean over directions.", "The distance to the next band is the least at one k-point, among the states within 0.1 eV of the edge.", "The moments are held in their order, which a real crystal may have lost at 300 K. Another order, even of nearly the same energy, can halve or double a heavy mass.", "Values are capped at 50 mₑ. A heavier mass is only rough, and the interpolation's noise can make it far too light.", "The magnetic cell is 4 times as large as the crystal's primitive cell. That folds the bands, so the next band can be the same one, brought from another wavevector.", "These masses can depend strongly on the U, and with the same U two codes differed by a quarter in one of our tests. Real carriers in such a crystal may hop as small polarons, which are left out.", "The remaining notes are on the crystal's structure and ground state.", "The crystal's structure is within 0.1 Å of space group P312.", "In our tests on oxides, the gap in r²SCAN with a U missed measured ones by 0.5 eV on average, and was about as often too wide as too narrow.", "r²SCAN+U can choose the wrong magnetic order, or give one to a crystal that really has none.", "With a U, an order of the d orbitals can distort a crystal far more than it really does."], "caution": "Some of these results are doubtful; see the notes after them.", "structure": {"cell": {"a": 5.106, "b": 8.809, "c": 4.541, "beta": 90.26}, "sites": [["Fe", "2a", 0, 0, 0], ["Pd", "2b", 0, 0.6677, 0.5], ["Te", "2b", 0, 0.3338, 0.5], ["O", "4c", 0.1503, 0.4964, 0.734], ["O", "4c", 0.1703, 0.1779, 0.7333], ["O", "4c", 0.1839, 0.828, 0.7347]], "relaxed_in": "r²SCAN+U (U = 2.5 eV on Fe)", "starting_structure": "a calculated one, made by putting other elements into a structure from the Materials Project or the Crystallography Open Database and relaxing it with the learned potential PET-OMat"}, "values": {"electron_mass_mₑ": 2.9, "electron_masses_by_direction_mₑ": {"at 4° from c": 2.0, "at 4° from the normal to the bc plane": 3.8, "along b": 4.0}, "electron_density_of_states_mass_mₑ": 5.6, "effective_density_of_conduction_states_at_300_K_per_cm3": 3.3e+20, "distance_to_the_next_conduction_band_of_its_spin_eV": 0.01, "hole_mass_mₑ": 23, "hole_masses_by_direction_mₑ": {"along b": 12, "at 11° from [101]": 30, "at 5° from [10−1]": "over 50"}, "hole_density_of_states_mass_mₑ": 15, "effective_density_of_valence_states_at_300_K_per_cm3": 1.4e+21, "distance_to_the_next_valence_band_of_its_spin_eV": 0.04}, "ground_state": {"method": "r²SCAN+U", "program": "dft", "energy_above_hull_meV_per_atom": 66, "magnetic_order": "antiferromagnetic"}, "notes_on_the_results": {"notes": ["Holes: 11.6 mₑ along b, 30.4 at 11° from [101] and 75 at 5° from [10−1], with a harmonic mean of 22.6. Their density-of-states mass, with all bands and valleys, is 14.6 mₑ. At the edge's own wavevector, the next band of its spin lies 0.08 eV lower. Among the states within 0.1 eV of the edge, that vertical distance falls to about 0.04 eV.", "The remaining notes are on the crystal's structure and ground state.", "The crystal's relaxation began in space group P312 with 9 atoms in the primitive cell, and didn't keep that symmetry."], "on_the_method": {"known_error": "We have no test on magnets or on bands as narrow as its holes', whose masses depend strongly on the functional and the U, and whose real carriers often hop as small polarons."}}, "run_times": {"this_property": ["r²SCAN+U single point with band energies, 6 runs (36 atoms, 128 k-points, spin-polarised): from 3.3 min (bands at 269 k-points) to 14 min (bands at 320 k-points) on 16 vCPUs, summing to 51 min.", "BoltzTraP2, band interpolation and Boltzmann transport (36 atoms, 18 bands, 532 irreducible k-points): 9 s on 4 vCPUs (AMD EPYC).", "Together these used 14 vCPU-hours."]}}